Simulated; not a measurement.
{"series": "Ions by the loss of I from CHₙI2, in the gas", "what_changes": "the number of H ligands, n", "about": "These values are gathered from the members' own records, and the series may have further members that aren't given here. A pair of members is compared in the methods that have both. The methods disagree on it if two put it in opposite orders, each by more than any stated margin, and it's otherwise too close to tell if one is within that margin. Signs are counted likewise. A percentage is null where the mean size is within the margin. Agreement between methods doesn't show that they're right.", "quantities": [{"quantity": "the threshold at 0 K of dissociative attachment, with the electron on what is lost, in eV", "methods_and_checks": ["A threshold is the least energy that an electron has to bring for the parts at rest, with no barrier or resonance calculated, and a negative one means that the step gives out energy. Single points in PySCF, in a triple-zeta basis with diffuse functions (quadruple zeta for CCSD(T)), on ωB97X-D3(BJ) structures, with a shared spin–orbit shift and, unless the value is vertical, zero-point energy. A member may never have been made. Each ion has the lowest form that any start reached. Other isomers weren't searched for, and may lie lower. Thresholds of attachment aren't checked against measurements."], "members": [{"member": "e⁻ + CI2 → CI + I⁻", "ωB97M-V": -0.93, "PBE0-D3(BJ)": -0.81, "r²SCAN-D4": -0.86, "B2GP-PLYP-D3(BJ)": -0.83, "CCSD(T)": -0.9}, {"member": "e⁻ + CHI2 → CHI + I⁻", "note": "The methods disagree on the spin of CHI: the triplet is lower in PBE0-D3(BJ) and r²SCAN-D4, by up to 0.25 eV. The relaxed CHI is taken as the singlet in every method. In the reference determinant of CCSD(T), CHI is a mixture of spins (⟨S²⟩ is 0.48, against 0.00 for a pure singlet), which makes CCSD(T) less sure.", "ωB97M-V": -0.52, "PBE0-D3(BJ)": -0.22, "r²SCAN-D4": -0.26, "B2GP-PLYP-D3(BJ)": -0.36, "CCSD(T)": -0.51}, {"member": "e⁻ + CH2I2 → CH2I + I⁻", "ωB97M-V": -0.83, "PBE0-D3(BJ)": -0.84, "r²SCAN-D4": -1.03, "B2GP-PLYP-D3(BJ)": -0.79, "CCSD(T)": -0.83}], "agreement": {"margin": 0.05, "all methods": {"on_each_member's_sign": {"agree": 3, "disagree": 0}, "on_each_pair's_order": {"agree": 2, "disagree": 1}}, "PBE0-D3(BJ) against ωB97M-V": {"on_each_member's_sign": {"agree": 3, "disagree": 0}, "on_each_pair's_order": {"agree": 2, "disagree": 0, "too_close_to_tell": 1}, "mean_difference": 0.137, "mean_absolute_difference_as_percent_of_the_mean_size": 18.9, "mean_absolute_difference_in_changes_between_members_as_percent_of_their_mean_size": 75.6}, "r²SCAN-D4 against ωB97M-V": {"on_each_member's_sign": {"agree": 3, "disagree": 0}, "on_each_pair's_order": {"agree": 2, "disagree": 1}, "mean_difference": 0.0433, "mean_absolute_difference_as_percent_of_the_mean_size": 23.2, "mean_absolute_difference_in_changes_between_members_as_percent_of_their_mean_size": 112.2}, "B2GP-PLYP-D3(BJ) against ωB97M-V": {"on_each_member's_sign": {"agree": 3, "disagree": 0}, "on_each_pair's_order": {"agree": 2, "disagree": 0, "too_close_to_tell": 1}, "mean_difference": 0.1, "mean_absolute_difference_as_percent_of_the_mean_size": 13.2, "mean_absolute_difference_in_changes_between_members_as_percent_of_their_mean_size": 29.3}, "CCSD(T) against ωB97M-V": {"on_each_member's_sign": {"agree": 3, "disagree": 0}, "on_each_pair's_order": {"agree": 3, "disagree": 0}, "mean_difference": 0.0133, "mean_absolute_difference_as_percent_of_the_mean_size": 1.8, "mean_absolute_difference_in_changes_between_members_as_percent_of_their_mean_size": 7.3}}}, {"quantity": "the threshold at 0 K of dissociative ionisation, in eV", "methods_and_checks": ["A threshold is the least energy that an electron has to bring for the parts at rest, with no barrier or resonance calculated, and a negative one means that the step gives out energy. Single points in PySCF, in a triple-zeta basis with diffuse functions (quadruple zeta for CCSD(T)), on ωB97X-D3(BJ) structures, with a shared spin–orbit shift and, unless the value is vertical, zero-point energy. A member may never have been made. Each ion has the lowest form that any start reached. Other isomers weren't searched for, and may lie lower. The check that follows covers only the members that are marked as within it. On 16 measured thresholds of dissociative ionisation (of halomethanes, three hydrides and three carbonyls), ωB97M-V is off by a mean of 0.25 eV (2.1%), which passes the limit of 3% that was set beforehand, as do its trends."], "members": [{"member": "e⁻ + CI2 → CI⁺ + I + 2 e⁻", "note": "It's within the check.", "ωB97M-V": 10.54, "PBE0-D3(BJ)": 10.88, "r²SCAN-D4": 10.86, "B2GP-PLYP-D3(BJ)": 10.55, "CCSD(T)": 10.42}, {"member": "e⁻ + CHI2 → CHI⁺ + I + 2 e⁻", "ωB97M-V": 11.04, "PBE0-D3(BJ)": 11.22, "r²SCAN-D4": 11.14, "B2GP-PLYP-D3(BJ)": 11.01, "CCSD(T)": 10.94}, {"member": "e⁻ + CH2I2 → CH2I⁺ + I + 2 e⁻", "note": "It's within the check.", "ωB97M-V": 10.45, "PBE0-D3(BJ)": 10.59, "r²SCAN-D4": 10.5, "B2GP-PLYP-D3(BJ)": 10.42, "CCSD(T)": 10.36}], "agreement": {"margin": 0.05, "all methods": {"on_each_member's_sign": {"agree": 3, "disagree": 0}, "on_each_pair's_order": {"agree": 3, "disagree": 0}}, "PBE0-D3(BJ) against ωB97M-V": {"on_each_member's_sign": {"agree": 3, "disagree": 0}, "on_each_pair's_order": {"agree": 3, "disagree": 0}, "mean_difference": 0.22, "mean_absolute_difference_as_percent_of_the_mean_size": 2.1, "mean_absolute_difference_in_changes_between_members_as_percent_of_their_mean_size": 33.9}, "r²SCAN-D4 against ωB97M-V": {"on_each_member's_sign": {"agree": 3, "disagree": 0}, "on_each_pair's_order": {"agree": 3, "disagree": 0}, "mean_difference": 0.157, "mean_absolute_difference_as_percent_of_the_mean_size": 1.5, "mean_absolute_difference_in_changes_between_members_as_percent_of_their_mean_size": 45.8}, "B2GP-PLYP-D3(BJ) against ωB97M-V": {"on_each_member's_sign": {"agree": 3, "disagree": 0}, "on_each_pair's_order": {"agree": 3, "disagree": 0}, "mean_difference": -0.0167, "mean_absolute_difference_as_percent_of_the_mean_size": 0.2, "mean_absolute_difference_in_changes_between_members_as_percent_of_their_mean_size": 6.8}, "CCSD(T) against ωB97M-V": {"on_each_member's_sign": {"agree": 3, "disagree": 0}, "on_each_pair's_order": {"agree": 3, "disagree": 0}, "mean_difference": -0.103, "mean_absolute_difference_as_percent_of_the_mean_size": 1.0, "mean_absolute_difference_in_changes_between_members_as_percent_of_their_mean_size": 5.1}}}, {"quantity": "the threshold at 0 K of dissociative attachment, with the electron on what remains, in eV", "methods_and_checks": ["A threshold is the least energy that an electron has to bring for the parts at rest, with no barrier or resonance calculated, and a negative one means that the step gives out energy. Single points in PySCF, in a triple-zeta basis with diffuse functions (quadruple zeta for CCSD(T)), on ωB97X-D3(BJ) structures, with a shared spin–orbit shift and, unless the value is vertical, zero-point energy. A member may never have been made. Each ion has the lowest form that any start reached. Other isomers weren't searched for, and may lie lower. Thresholds of attachment aren't checked against measurements."], "members": [{"member": "e⁻ + CI2 → CI⁻ + I", "ωB97M-V": 0.24, "PBE0-D3(BJ)": 0.35, "r²SCAN-D4": 0.27, "B2GP-PLYP-D3(BJ)": 0.37, "CCSD(T)": 0.35}, {"member": "e⁻ + CHI2 → CHI⁻ + I", "ωB97M-V": 0.71, "PBE0-D3(BJ)": 0.91, "r²SCAN-D4": 0.81, "B2GP-PLYP-D3(BJ)": 0.84, "CCSD(T)": 0.72}, {"member": "e⁻ + CH2I2 → CH2I⁻ + I", "ωB97M-V": 0.97, "PBE0-D3(BJ)": 1.15, "r²SCAN-D4": 1.04, "B2GP-PLYP-D3(BJ)": 1.11, "CCSD(T)": 0.98}], "agreement": {"margin": 0.05, "all methods": {"on_each_member's_sign": {"agree": 3, "disagree": 0}, "on_each_pair's_order": {"agree": 3, "disagree": 0}}, "PBE0-D3(BJ) against ωB97M-V": {"on_each_member's_sign": {"agree": 3, "disagree": 0}, "on_each_pair's_order": {"agree": 3, "disagree": 0}, "mean_difference": 0.163, "mean_absolute_difference_as_percent_of_the_mean_size": 25.5, "mean_absolute_difference_in_changes_between_members_as_percent_of_their_mean_size": 12.3}, "r²SCAN-D4 against ωB97M-V": {"on_each_member's_sign": {"agree": 3, "disagree": 0}, "on_each_pair's_order": {"agree": 3, "disagree": 0}, "mean_difference": 0.0667, "mean_absolute_difference_as_percent_of_the_mean_size": 10.4, "mean_absolute_difference_in_changes_between_members_as_percent_of_their_mean_size": 9.6}, "B2GP-PLYP-D3(BJ) against ωB97M-V": {"on_each_member's_sign": {"agree": 3, "disagree": 0}, "on_each_pair's_order": {"agree": 3, "disagree": 0}, "mean_difference": 0.133, "mean_absolute_difference_as_percent_of_the_mean_size": 20.8, "mean_absolute_difference_in_changes_between_members_as_percent_of_their_mean_size": 1.4}, "CCSD(T) against ωB97M-V": {"on_each_member's_sign": {"agree": 3, "disagree": 0}, "on_each_pair's_order": {"agree": 3, "disagree": 0}, "mean_difference": 0.0433, "mean_absolute_difference_as_percent_of_the_mean_size": 6.8, "mean_absolute_difference_in_changes_between_members_as_percent_of_their_mean_size": 13.7}}}]}